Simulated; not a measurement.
{"material": "amorphous SiO₂ on Ga₂AsP", "family": "amorphous insulators on silicon, germanium and other cubic channels", "design": {"channel": "Ga2AsP", "host": "Si", "guest": null, "share": 0.5, "nitrogen": 0}, "what": "one periodic stack of amorphous SiO₂ and Ga₂AsP(001), with two interfaces", "formula": "Ga48As20O106P20Si47", "method": "A stack is periodic, with two abrupt interfaces on Ga₂AsP(001), and has no native oxide, interlayer, hydrogen or fixed charge. Both of the channel's faces end in Ga. The insulator has just enough extra anions to take the electrons of the faces' cut bonds. The channel is an unstrained, ordered cell of eight atoms, and not a random alloy. The insulator was melted and quenched between the faces by the learned potential PET-MAD, with every mass set to 25 u, under restraints that keep the channel whole, its back bonds free of anions, the anions apart and the film unpolarised. Then r²SCAN relaxed it for up to about eight steps at one k-point, with the channel's inner planes held, and lined up the two sides by the potentials at their atoms. The insulator's edges are medians over 6 cells of the glass alone, which PET-MAD quenched and r²SCAN relaxed. They are from PBE0 with 1/ε∞ of exact exchange, in one snapshot of PET-MAD's zero-point and 300 K vibrations. The channel's edges are HSE06's at r²SCAN's lattice, with the valence edge raised as spin–orbit coupling raises r²SCAN's. The code is our DFT code, but for the channel's lattice and spin–orbit shift and the glass's ε∞, which are VASP's.", "check_against_measurements": {"summary": "This method failed its check, against internal photoemission from one group on 12 channels and photoemission from seven groups on silicon. Between channels, a change in the insulator's conduction edge over the channel's valence edge was 0.68 eV off (root mean square), where 0.5 was allowed and predicting no change gives 0.70. A change of insulator was 0.69 eV off for electrons, against 0.64, and 0.87 for holes, against 0.92. Without silica, both were about twice as far off as predicting no change. Against internal photoemission, the conduction edges of insulators other than silica lay 0.5 eV too low on silicon, on average, and 0.5 eV too high on germanium. Barriers for holes were 0.7 eV too high on average, and Al₂O₃'s and HfO₂'s on silicon 0.9 to 2.3 eV too high. Nine of the alloy channels weren't compared, SiGe among them. The channel's gap, which the barrier for electrons subtracts, is unchecked, as are the density, the permittivity and the bonds.", "properties": {}}, "caveats": ["The potential feels no long-range field, and it sets where the ions near the interface end up, and so the interface's dipole. Melting eight pairs again in r²SCAN moved their mean barriers by up to 0.7 eV, and the standard errors leave that out.", "A stack has a gap if r²SCAN gives it over 0.3 eV at its one k-point. The others are averaged in, and the mean is unsound if they are the majority.", "By our own rule, a cell is partly crystallised if its cations' strongest Bragg peak is over half a perfect crystal's. Glassy ones have 0.15 to 0.4 of it, and some lie between.", "The hybrid's gaps of these glasses can miss those of real films by about 2 eV either way. Silica's is 9.9 eV against a measured 8.9 (Afanas'ev and Stesmans, 2000)."], "this_stack": {"electron_barrier_ev": 3.729, "hole_barrier_ev": 4.286, "r2scan_gap_at_one_k_point_ev": 1.897}, "mean_of_all_stacks": {"electron_barrier_ev": 3.766, "hole_barrier_ev": 4.249, "percent_with_a_gap": 90.0}, "partly_crystallised": false, "strongest_bragg_peak_of_the_cations": 0.177, "mean_atom_of_the_channel_faces": {"bonds_to_insulator_anions": 1.812, "bonds_to_insulator_cations": 0.062, "bonds_along_the_face": 0.0, "share_with_under_four_bonds": 0.188}, "largest_force_left_ev_angstrom": 0.051, "quench_ps": 13.8, "structure_from_learned_potential": {"lattice_angstrom": [[11.115, 0.0, 0.0], [0.0, 11.115, 0.0], [0.0, 0.0, 32.131]], "sites_fractional": [["Ga", 0.9951, 0.0012, 0.4312], ["Ga", 0.1989, 0.2073, 0.4254], ["Ga", 0.983, 0.4758, 0.4407], ["Ga", 0.252, 0.778, 0.4197], ["Ga", 0.4991, 0.9862, 0.4238], ["Ga", 0.7339, 0.2837, 0.4499], ["Ga", 0.4815, 0.4865, 0.42], ["Ga", 0.7795, 0.7993, 0.4373], ["P", 0.1124, 0.371, 0.3908], ["As", 0.3765, 0.1334, 0.3894], ["P", 0.1163, 0.8879, 0.3828], ["As", 0.3744, 0.6335, 0.3831], ["P", 0.6354, 0.3799, 0.3909], ["As", 0.8576, 0.1421, 0.397], ["P", 0.6376, 0.8769, 0.3863], ["As", 0.8766, 0.6287, 0.3971], ["Ga", 0.9937, 0.2459, 0.3476], ["Ga", 0.249, 0.0053, 0.3441], ["Ga", 0.0032, 0.7458, 0.3467], ["Ga", 0.2402, 0.4962, 0.3459], ["Ga", 0.5094, 0.2541, 0.3461], ["Ga", 0.7504, 0.0116, 0.3469], ["Ga", 0.5131, 0.7545, 0.3438], ["Ga", 0.7538, 0.5088, 0.3478], ["P", 0.125, 0.125, 0.3027], ["As", 0.375, 0.375, 0.3027], ["P", 0.125, 0.625, 0.3027], ["As", 0.375, 0.875, 0.3027], ["P", 0.625, 0.125, 0.3027], ["As", 0.875, 0.375, 0.3027], ["P", 0.625, 0.625, 0.3027], ["As", 0.875, 0.875, 0.3027], ["Ga", 0.0044, 0.0, 0.2595], ["Ga", 0.2456, 0.25, 0.2595], ["Ga", 0.0044, 0.5, 0.2595], ["Ga", 0.2456, 0.75, 0.2595], ["Ga", 0.5044, 0.0, 0.2595], ["Ga", 0.7456, 0.25, 0.2595], ["Ga", 0.5044, 0.5, 0.2595], ["Ga", 0.7456, 0.75, 0.2595], ["P", 0.125, 0.375, 0.2162], ["As", 0.375, 0.125, 0.2162], ["P", 0.125, 0.875, 0.2162], ["As", 0.375, 0.625, 0.2162], ["P", 0.625, 0.375, 0.2162], ["As", 0.875, 0.125, 0.2162], ["P", 0.625, 0.875, 0.2162], ["As", 0.875, 0.625, 0.2162], ["Ga", 0.0044, 0.25, 0.173], ["Ga", 0.2456, 0.0, 0.173], ["Ga", 0.0044, 0.75, 0.173], ["Ga", 0.2456, 0.5, 0.173], ["Ga", 0.5044, 0.25, 0.173], ["Ga", 0.7456, 0.0, 0.173], ["Ga", 0.5044, 0.75, 0.173], ["Ga", 0.7456, 0.5, 0.173], ["P", 0.125, 0.125, 0.1297], ["As", 0.375, 0.375, 0.1297], ["P", 0.125, 0.625, 0.1297], ["As", 0.375, 0.875, 0.1297], ["P", 0.625, 0.125, 0.1297], ["As", 0.875, 0.375, 0.1297], ["P", 0.625, 0.625, 0.1297], ["As", 0.875, 0.875, 0.1297], ["Ga", 0.0108, 0.9992, 0.085], ["Ga", 0.2424, 0.2494, 0.0865], ["Ga", 0.0068, 0.4985, 0.0831], ["Ga", 0.2483, 0.7453, 0.0865], ["Ga", 0.5132, 0.9943, 0.0878], ["Ga", 0.7484, 0.2471, 0.0865], ["Ga", 0.5027, 0.5036, 0.0891], ["Ga", 0.7578, 0.7349, 0.0882], ["P", 0.1426, 0.3832, 0.0387], ["As", 0.3791, 0.1223, 0.0491], ["P", 0.1368, 0.8725, 0.0424], ["As", 0.3848, 0.627, 0.0424], ["P", 0.6191, 0.3748, 0.0497], ["As", 0.8793, 0.1219, 0.0386], ["P", 0.6484, 0.8671, 0.0486], ["As", 0.87, 0.617, 0.0364], ["Ga", 0.0006, 0.2713, 0.0028], ["Ga", 0.2973, 0.9754, 0.0036], ["Ga", 0.0061, 0.7578, 0.9999], ["Ga", 0.3139, 0.476, 0.9923], ["Ga", 0.499, 0.2532, 0.0055], ["Ga", 0.7823, 0.9584, 0.9987], ["Ga", 0.5236, 0.7578, 0.0032], ["Ga", 0.7004, 0.5021, 0.9989], ["O", 0.2693, 0.9918, 0.875], ["O", 0.5608, 0.678, 0.8148], ["O", 0.3946, 0.1666, 0.5181], ["Si", 0.0938, 0.1634, 0.7079], ["Si", 0.9579, 0.7068, 0.7186], ["O", 0.4028, 0.4088, 0.4604], ["Si", 0.5619, 0.1239, 0.8752], ["Si", 0.8729, 0.2844, 0.7451], ["O", 0.0651, 0.7343, 0.6861], ["Si", 0.7571, 0.9602, 0.6489], ["O", 0.0006, 0.0814, 0.5927], ["Si", 0.5224, 0.2363, 0.5247], ["O", 0.5656, 0.2525, 0.8986], ["O", 0.499, 0.5199, 0.6704], ["Si", 0.2258, 0.3596, 0.8164], ["Si", 0.6006, 0.8022, 0.5965], ["O", 0.8964, 0.895, 0.4568], ["O", 0.6671, 0.8446, 0.7678], ["Si", 0.2568, 0.546, 0.6124], ["O", 0.0984, 0.6719, 0.5318], ["O", 0.0922, 0.4846, 0.4817], ["O", 0.5125, 0.71, 0.896], ["O", 0.2433, 0.8819, 0.7264], ["Si", 0.5531, 0.9979, 0.9572], ["O", 0.6907, 0.9546, 0.6936], ["O", 0.3064, 0.5781, 0.9485], ["O", 0.573, 0.1206, 0.9825], ["O", 0.0624, 0.9517, 0.9093], ["Si", 0.8808, 0.382, 0.5327], ["Si", 0.2417, 0.5441, 0.8525], ["Si", 0.8817, 0.625, 0.8913], ["O", 0.8409, 0.9505, 0.8867], ["O", 0.4781, 0.9012, 0.7251], ["O", 0.6091, 0.6343, 0.9684], ["Si", 0.9049, 0.649, 0.8012], ["Si", 0.9865, 0.2664, 0.8329], ["O", 0.0013, 0.358, 0.8716], ["O", 0.149, 0.5039, 0.5814], ["O", 0.4503, 0.7758, 0.5089], ["O", 0.9307, 0.1454, 0.8527], ["O", 0.7368, 0.2425, 0.7372], ["O", 0.2423, 0.8004, 0.9241], ["Si", 0.0368, 0.5909, 0.5676], ["O", 0.1014, 0.2827, 0.6133], ["Si", 0.512, 0.5709, 0.6236], ["Si", 0.4701, 0.5901, 0.7134], ["O", 0.5833, 0.1695, 0.5643], ["O", 0.1564, 0.6014, 0.8881], ["O", 0.3191, 0.3134, 0.782], ["O", 0.4258, 0.4894, 0.7463], ["O", 0.6345, 0.7314, 0.5543], ["O", 0.0934, 0.0753, 0.6683], ["O", 0.9281, 0.512, 0.5486], ["O", 0.2563, 0.4415, 0.6475], ["Si", 0.6456, 0.7018, 0.7749], ["O", 0.3744, 0.6979, 0.7044], ["O", 0.5351, 0.7128, 0.6288], ["O", 0.4897, 0.2593, 0.7223], ["O", 0.7427, 0.6642, 0.8986], ["Si", 0.6125, 0.6235, 0.9157], ["Si", 0.6028, 0.2134, 0.7521], ["O", 0.8461, 0.9935, 0.8013], ["Si", 0.023, 0.9994, 0.6337], ["Si", 0.4424, 0.3504, 0.7597], ["Si", 0.0933, 0.7429, 0.6367], ["O", 0.9959, 0.6735, 0.6066], ["O", 0.1724, 0.1611, 0.5436], ["O", 0.6214, 0.5128, 0.5985], ["Si", 0.6123, 0.9434, 0.7359], ["O", 0.3637, 0.8825, 0.4422], ["Si", 0.6518, 0.3603, 0.9138], ["O", 0.0945, 0.6612, 0.9674], ["O", 0.9555, 0.7447, 0.9026], ["O", 0.8653, 0.6244, 0.6914], ["O", 0.5215, 0.9896, 0.4803], ["O", 0.6363, 0.2963, 0.6291], ["Si", 0.4188, 0.9886, 0.62], ["Si", 0.8944, 0.487, 0.6773], ["O", 0.1435, 0.293, 0.6945], ["O", 0.6911, 0.0982, 0.8534], ["O", 0.9923, 0.6287, 0.7606], ["O", 0.4509, 0.902, 0.9793], ["O", 0.3034, 0.9932, 0.7951], ["O", 0.9604, 0.1787, 0.7277], ["Si", 0.914, 0.374, 0.9111], ["O", 0.9301, 0.786, 0.8161], ["Si", 0.6097, 0.1613, 0.6137], ["Si", 0.2062, 0.9407, 0.916], ["O", 0.2977, 0.9588, 0.5177], ["O", 0.2909, 0.4044, 0.8604], ["Si", 0.3644, 0.844, 0.7018], ["O", 0.171, 0.4982, 0.8098], ["Si", 0.1312, 0.3694, 0.6525], ["O", 0.9112, 0.5761, 0.8446], ["O", 0.7616, 0.3601, 0.5611], ["O", 0.5895, 0.487, 0.9008], ["Si", 0.7108, 0.4025, 0.6065], ["Si", 0.1982, 0.6619, 0.9325], ["Si", 0.3689, 0.9895, 0.839], ["O", 0.03, 0.4721, 0.6597], ["O", 0.9731, 0.2748, 0.5431], ["O", 0.3615, 0.9036, 0.6555], ["O", 0.7204, 0.8492, 0.6191], ["O", 0.9029, 0.3093, 0.7939], ["O", 0.5907, 0.6484, 0.7324], ["O", 0.911, 0.8761, 0.9676], ["O", 0.3009, 0.5468, 0.5152], ["O", 0.8998, 0.954, 0.6548], ["O", 0.8859, 0.4058, 0.7185], ["Si", 0.8255, 0.0461, 0.8484], ["Si", 0.463, 0.7242, 0.8483], ["O", 0.9071, 0.8351, 0.7368], ["O", 0.9095, 0.5163, 0.9235], ["Si", 0.9378, 0.883, 0.9156], ["O", 0.6835, 0.3748, 0.9629], ["O", 0.2226, 0.6796, 0.6287], ["O", 0.7826, 0.3363, 0.8929], ["O", 0.4729, 0.3713, 0.5371], ["O", 0.1099, 0.1039, 0.4535], ["O", 0.1245, 0.2549, 0.817], ["O", 0.5596, 0.3089, 0.7891], ["Si", 0.9381, 0.8941, 0.7825], ["O", 0.4006, 0.3496, 0.9768], ["O", 0.3441, 0.6433, 0.8426], ["O", 0.0739, 0.943, 0.7812], ["O", 0.8536, 0.3813, 0.4804], ["O", 0.4997, 0.098, 0.6388], ["Si", 0.4079, 0.9036, 0.4912], ["O", 0.5201, 0.0235, 0.9094], ["O", 0.5372, 0.566, 0.4992], ["O", 0.6161, 0.2419, 0.486], ["O", 0.3926, 0.5507, 0.5955], ["O", 0.4432, 0.8649, 0.8407], ["O", 0.8117, 0.4451, 0.639], ["O", 0.6749, 0.7361, 0.474], ["O", 0.2387, 0.0252, 0.955], ["O", 0.319, 0.053, 0.5913], ["Si", 0.2961, 0.0863, 0.5428], ["Si", 0.2016, 0.9795, 0.7609], ["Si", 0.0629, 0.2015, 0.5737], ["O", 0.7283, 0.083, 0.6238], ["O", 0.1004, 0.8813, 0.6221], ["Si", 0.4234, 0.4736, 0.5056], ["O", 0.1871, 0.1104, 0.7406], ["O", 0.6784, 0.9253, 0.9569], ["O", 0.1876, 0.6916, 0.4597], ["O", 0.5062, 0.9115, 0.589], ["Si", 0.5788, 0.705, 0.5087], ["O", 0.6012, 0.0704, 0.7599], ["Si", 0.174, 0.5985, 0.4964], ["O", 0.9581, 0.2979, 0.9507], ["O", 0.77, 0.6331, 0.7836], ["O", 0.4563, 0.1066, 0.8411]]}, "structure_after_r2scan": {"lattice_angstrom": [[11.115, 0.0, 0.0], [0.0, 11.115, 0.0], [0.0, 0.0, 32.131]], "sites_fractional": [["Ga", 0.9913, 0.9973, 0.4316], ["Ga", 0.1965, 0.2062, 0.4256], ["Ga", 0.9782, 0.4671, 0.4406], ["Ga", 0.2466, 0.7709, 0.4199], ["Ga", 0.4933, 0.9824, 0.4248], ["Ga", 0.7279, 0.2789, 0.4485], ["Ga", 0.4814, 0.4871, 0.4197], ["Ga", 0.7738, 0.7958, 0.4374], ["P", 0.1107, 0.3691, 0.3905], ["As", 0.3742, 0.1315, 0.3901], ["P", 0.1128, 0.8844, 0.3833], ["As", 0.3753, 0.6343, 0.3828], ["P", 0.6329, 0.3788, 0.3902], ["As", 0.8559, 0.1405, 0.3971], ["P", 0.6347, 0.8775, 0.3866], ["As", 0.8747, 0.6254, 0.3981], ["Ga", 0.993, 0.2441, 0.3473], ["Ga", 0.2468, 0.0031, 0.3448], ["Ga", 0.0003, 0.7424, 0.347], ["Ga", 0.2398, 0.496, 0.3462], ["Ga", 0.5071, 0.2521, 0.3463], ["Ga", 0.7489, 0.0108, 0.3469], ["Ga", 0.5135, 0.7547, 0.3437], ["Ga", 0.753, 0.5083, 0.3479], ["P", 0.125, 0.125, 0.3027], ["As", 0.375, 0.375, 0.3027], ["P", 0.125, 0.625, 0.3027], ["As", 0.375, 0.875, 0.3027], ["P", 0.625, 0.125, 0.3027], ["As", 0.875, 0.375, 0.3027], ["P", 0.625, 0.625, 0.3027], ["As", 0.875, 0.875, 0.3027], ["Ga", 0.0044, 0.0, 0.2595], ["Ga", 0.2456, 0.25, 0.2595], ["Ga", 0.0044, 0.5, 0.2595], ["Ga", 0.2456, 0.75, 0.2595], ["Ga", 0.5044, 0.0, 0.2595], ["Ga", 0.7456, 0.25, 0.2595], ["Ga", 0.5044, 0.5, 0.2595], ["Ga", 0.7456, 0.75, 0.2595], ["P", 0.125, 0.375, 0.2162], ["As", 0.375, 0.125, 0.2162], ["P", 0.125, 0.875, 0.2162], ["As", 0.375, 0.625, 0.2162], ["P", 0.625, 0.375, 0.2162], ["As", 0.875, 0.125, 0.2162], ["P", 0.625, 0.875, 0.2162], ["As", 0.875, 0.625, 0.2162], ["Ga", 0.0044, 0.25, 0.173], ["Ga", 0.2456, 0.0, 0.173], ["Ga", 0.0044, 0.75, 0.173], ["Ga", 0.2456, 0.5, 0.173], ["Ga", 0.5044, 0.25, 0.173], ["Ga", 0.7456, 0.0, 0.173], ["Ga", 0.5044, 0.75, 0.173], ["Ga", 0.7456, 0.5, 0.173], ["P", 0.125, 0.125, 0.1297], ["As", 0.375, 0.375, 0.1297], ["P", 0.125, 0.625, 0.1297], ["As", 0.375, 0.875, 0.1297], ["P", 0.625, 0.125, 0.1297], ["As", 0.875, 0.375, 0.1297], ["P", 0.625, 0.625, 0.1297], ["As", 0.875, 0.875, 0.1297], ["Ga", 0.0096, 0.0002, 0.0848], ["Ga", 0.2408, 0.2508, 0.086], ["Ga", 0.0044, 0.5005, 0.0828], ["Ga", 0.2469, 0.746, 0.0862], ["Ga", 0.5088, 0.9984, 0.0874], ["Ga", 0.7486, 0.2465, 0.0862], ["Ga", 0.5013, 0.5052, 0.0888], ["Ga", 0.7549, 0.7367, 0.0878], ["P", 0.1394, 0.3852, 0.038], ["As", 0.3749, 0.1236, 0.0473], ["P", 0.1328, 0.872, 0.0418], ["As", 0.3829, 0.628, 0.0417], ["P", 0.6156, 0.3725, 0.0496], ["As", 0.8762, 0.1202, 0.0376], ["P", 0.6424, 0.8688, 0.0486], ["As", 0.8631, 0.6155, 0.0357], ["Ga", 0.9961, 0.2722, 0.0024], ["Ga", 0.2908, 0.9746, 0.0027], ["Ga", 0.9988, 0.7567, 0.0001], ["Ga", 0.3065, 0.4778, 0.9921], ["Ga", 0.4967, 0.2559, 0.0034], ["Ga", 0.7741, 0.9562, 0.9982], ["Ga", 0.5207, 0.7591, 0.0023], ["Ga", 0.6914, 0.4993, 0.9975], ["O", 0.2528, 0.994, 0.8729], ["O", 0.5472, 0.6786, 0.8146], ["O", 0.3841, 0.1659, 0.5166], ["Si", 0.0837, 0.1652, 0.7068], ["Si", 0.9418, 0.704, 0.7168], ["O", 0.4027, 0.4057, 0.4592], ["Si", 0.5507, 0.1223, 0.8737], ["Si", 0.8636, 0.2831, 0.7452], ["O", 0.047, 0.7331, 0.6837], ["Si", 0.7449, 0.9699, 0.6491], ["O", 0.9911, 0.0818, 0.5912], ["Si", 0.5159, 0.2291, 0.5229], ["O", 0.5544, 0.253, 0.8957], ["O", 0.4936, 0.5243, 0.6691], ["Si", 0.2157, 0.3581, 0.8154], ["Si", 0.5873, 0.8095, 0.5947], ["O", 0.8903, 0.8923, 0.4567], ["O", 0.6504, 0.8479, 0.7678], ["Si", 0.2465, 0.5488, 0.6119], ["O", 0.0925, 0.6664, 0.5273], ["O", 0.0842, 0.4681, 0.4829], ["O", 0.5027, 0.7112, 0.8957], ["O", 0.2319, 0.8812, 0.7245], ["Si", 0.5465, 0.9981, 0.9562], ["O", 0.6826, 0.9611, 0.6944], ["O", 0.3006, 0.5824, 0.9487], ["O", 0.5699, 0.1216, 0.9809], ["O", 0.0514, 0.9533, 0.9102], ["Si", 0.8695, 0.3828, 0.5317], ["Si", 0.2315, 0.5405, 0.8525], ["Si", 0.8721, 0.6258, 0.8899], ["O", 0.8312, 0.9495, 0.886], ["O", 0.4674, 0.9021, 0.7219], ["O", 0.6049, 0.6343, 0.9669], ["Si", 0.896, 0.6503, 0.8001], ["Si", 0.9772, 0.2656, 0.8326], ["O", 0.9912, 0.3564, 0.8716], ["O", 0.14, 0.5072, 0.5803], ["O", 0.4365, 0.771, 0.5085], ["O", 0.919, 0.1445, 0.8515], ["O", 0.7276, 0.2382, 0.7397], ["O", 0.2313, 0.8001, 0.9215], ["Si", 0.0288, 0.5926, 0.5646], ["O", 0.0929, 0.2841, 0.6116], ["Si", 0.5031, 0.5767, 0.6225], ["Si", 0.4603, 0.5921, 0.7122], ["O", 0.5759, 0.1597, 0.5623], ["O", 0.1467, 0.5951, 0.8887], ["O", 0.306, 0.3147, 0.7795], ["O", 0.4131, 0.4906, 0.7442], ["O", 0.6262, 0.7404, 0.5528], ["O", 0.0809, 0.0783, 0.667], ["O", 0.9184, 0.5127, 0.5472], ["O", 0.2435, 0.4445, 0.647], ["Si", 0.6326, 0.7049, 0.7751], ["O", 0.3642, 0.6987, 0.7023], ["O", 0.5252, 0.7187, 0.6274], ["O", 0.4817, 0.2626, 0.7208], ["O", 0.7329, 0.6656, 0.8959], ["Si", 0.6043, 0.6244, 0.9143], ["Si", 0.5906, 0.2149, 0.7522], ["O", 0.8351, 0.9903, 0.8005], ["Si", 0.0116, 0.0011, 0.6325], ["Si", 0.4303, 0.3522, 0.758], ["Si", 0.0805, 0.7443, 0.6349], ["O", 0.9867, 0.6784, 0.6027], ["O", 0.1608, 0.1644, 0.5414], ["O", 0.6139, 0.5224, 0.5969], ["Si", 0.5986, 0.9465, 0.7353], ["O", 0.3532, 0.8808, 0.4427], ["Si", 0.6394, 0.3603, 0.912], ["O", 0.0865, 0.6619, 0.9669], ["O", 0.9467, 0.7446, 0.9018], ["O", 0.8489, 0.6206, 0.6898], ["O", 0.5125, 0.9845, 0.4816], ["O", 0.6097, 0.3031, 0.6244], ["Si", 0.4037, 0.9901, 0.618], ["Si", 0.8795, 0.4831, 0.6758], ["O", 0.1292, 0.296, 0.6932], ["O", 0.6799, 0.0955, 0.8519], ["O", 0.9783, 0.6257, 0.7585], ["O", 0.4451, 0.9032, 0.979], ["O", 0.2925, 0.9912, 0.7931], ["O", 0.9518, 0.1777, 0.728], ["Si", 0.903, 0.3748, 0.9108], ["O", 0.9295, 0.786, 0.8144], ["Si", 0.596, 0.1637, 0.6122], ["Si", 0.1956, 0.9412, 0.9149], ["O", 0.2862, 0.9581, 0.5176], ["O", 0.283, 0.4011, 0.8591], ["Si", 0.3527, 0.8446, 0.6995], ["O", 0.1598, 0.4966, 0.8098], ["Si", 0.1185, 0.3715, 0.6509], ["O", 0.9033, 0.5769, 0.8434], ["O", 0.7481, 0.3639, 0.5593], ["O", 0.5802, 0.4884, 0.8989], ["Si", 0.6948, 0.4054, 0.6044], ["Si", 0.1899, 0.6619, 0.932], ["Si", 0.3547, 0.989, 0.8377], ["O", 0.0143, 0.472, 0.6571], ["O", 0.9583, 0.2739, 0.5432], ["O", 0.3468, 0.9043, 0.6533], ["O", 0.7024, 0.8645, 0.6179], ["O", 0.8963, 0.3121, 0.7935], ["O", 0.5793, 0.6493, 0.7327], ["O", 0.9017, 0.8744, 0.9673], ["O", 0.2945, 0.5357, 0.5145], ["O", 0.8877, 0.9567, 0.6533], ["O", 0.8735, 0.4018, 0.7171], ["Si", 0.8149, 0.0438, 0.8474], ["Si", 0.4503, 0.7239, 0.8484], ["O", 0.8927, 0.8324, 0.7358], ["O", 0.8973, 0.5174, 0.9226], ["Si", 0.9277, 0.8823, 0.9154], ["O", 0.6647, 0.3722, 0.9616], ["O", 0.2107, 0.6816, 0.6285], ["O", 0.772, 0.337, 0.8924], ["O", 0.4717, 0.3656, 0.536], ["O", 0.1085, 0.0996, 0.4523], ["O", 0.1155, 0.2525, 0.817], ["O", 0.5452, 0.3112, 0.7885], ["Si", 0.9285, 0.8939, 0.7806], ["O", 0.3957, 0.3535, 0.9761], ["O", 0.3326, 0.6411, 0.8431], ["O", 0.0618, 0.948, 0.7774], ["O", 0.8446, 0.379, 0.4796], ["O", 0.4883, 0.096, 0.6372], ["Si", 0.3967, 0.9009, 0.4917], ["O", 0.5116, 0.0234, 0.9086], ["O", 0.5309, 0.5645, 0.5004], ["O", 0.6089, 0.2325, 0.4839], ["O", 0.3827, 0.5539, 0.5952], ["O", 0.4268, 0.8637, 0.8406], ["O", 0.7952, 0.4363, 0.6387], ["O", 0.6602, 0.7351, 0.4718], ["O", 0.2337, 0.0238, 0.9537], ["O", 0.3043, 0.0585, 0.5903], ["Si", 0.2837, 0.0878, 0.5413], ["Si", 0.1918, 0.9809, 0.7584], ["Si", 0.0524, 0.2025, 0.5723], ["O", 0.7186, 0.0976, 0.6266], ["O", 0.0898, 0.8834, 0.6215], ["Si", 0.4202, 0.468, 0.5049], ["O", 0.1818, 0.1121, 0.7379], ["O", 0.6701, 0.9224, 0.9562], ["O", 0.1812, 0.6627, 0.4535], ["O", 0.4873, 0.9128, 0.586], ["Si", 0.5682, 0.7052, 0.508], ["O", 0.5823, 0.0722, 0.7598], ["Si", 0.1683, 0.5834, 0.4942], ["O", 0.9453, 0.3011, 0.9512], ["O", 0.7588, 0.6404, 0.7841], ["O", 0.4439, 0.1045, 0.8401]]}, "definitions": "The barrier for holes is the channel's valence edge less the insulator's, and that for electrons is the insulator's conduction edge less the channel's. By our own rule, the glass's valence edge passes over one filled level for every 20 anions, which in oxides usually puts it 0.2 to 0.7 eV under the highest, and with nitrogen can put it further. Its conduction edge passes over up to as many empty levels that are spread over fewer than ten atoms.", "run_times": ["r²SCAN and HSE06 on the channel's crystal in our DFT code (8 atoms): 49 s on 16 vCPUs (AMD EPYC).", "melt, quench and vibrations of the glass with PET-MAD, 6 runs (117 atoms): 2,438 to 2,602 s each on 4 vCPUs (AMD EPYC).", "r²SCAN relaxation of the glass in our DFT code, 6 runs (117 atoms): 114 to 294 s each on 16 vCPUs (AMD EPYC, Intel Xeon).", "levels of the glass in our DFT code, once with HSE06 and twice with dielectric-dependent PBE0, 6 runs (117 atoms): 205 to 374 s each on 16 vCPUs (AMD EPYC, Intel Xeon).", "melt and quench of the insulator on the channel with PET-MAD, 10 runs (241 atoms): 637 to 1,787 s each on 16 vCPUs (AMD EPYC, Intel Xeon).", "r²SCAN relaxation of the stack in our DFT code, 10 runs (241 atoms): 164 to 292 s each on 16 vCPUs (AMD EPYC, Intel Xeon)."]}